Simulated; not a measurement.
{"what": "Modifying a surface, as before an etch: added O, on Si₀.₅Ge₀.₅(100)-(2×1), with one H on each dimer atom", "coverage": "16 O atoms in the cell, which is 13.1 per nm², or 2 for each (1×1) cell of the unreconstructed face", "series": "The coverage changes, through 1, 2, 4, 8, 16 and 24 in the cell.", "method": "Plane-wave PAW DFT in our DFT code, with a smooth cutoff centred on 570 eV, a Γ-centred 3×3 mesh, a dipole correction, and Gaussian smearing of 0.02 eV, extrapolated to zero. Slabs and gases were relaxed in r²SCAN+rVV10. RPBE, rev-vdW-DF2 and HSE06 are single points on the r²SCAN+rVV10 structures and lattice, and of those only rev-vdW-DF2 has dispersion. The cell keeps the untreated lattice, so a modified layer can be strained. Energies have no zero-point, thermal or spin–orbit terms, and none is a barrier. Each slab's energy had a search for lower electronic states, spin-polarised ones included (a lighter one in HSE06). Each gas is the lowest of a few shapes, in each functional's own lowest spin, which needn't be the measured ground state.", "starting_surface": "Ge₂₈H₂₄Si₂₈, over 122.5 Å². The slab was cut from the bulk crystal, with 7 atomic layers and an H-capped back. The lowest 2 layers and their H are held. The alloy is one random arrangement, with each layer half Ge and every dimer Si–Ge, whereas Ge gathers at a real face.", "search": "Basin hopping with short anneals, on the learned potentials PET-MAD-XS and PET-MAD-S (1.6), which have no spin, tried 17,257 structures, with the added atoms on the surface, in its bonds and beneath it. From the lowest, 200 more were tried on another learned potential. The lowest structures at a neighbouring coverage (after a further search) were also tried here, first on a learned potential. The structure shown was missed by this coverage's own search, and found by a further search from a neighbouring coverage's lowest. The surface's own atoms could move, but none was added or lost. A structure didn't count if a molecule had come off, if two like added atoms had bonded, if one lay among the held atoms, or if it stood over 6 Å above the starting top. In a rebuilt layer Si and Ge could change places, so its mean, and its step from a plain overlayer, can include that gain. DFT calculated 24 of them and relaxed 20, with PET-MAD-S choosing the optimiser's steps. The lowest in this cell needn't be the real surface's form, nor one that it can reach.", "known_errors": "This kind's check against measurements passed for structures, and missed for energies and levels. In r²SCAN+rVV10, 25 bond lengths of adatoms on metals, Si and Ge were off by a mean 1.3% (0.03 Å), and the commonest site was right in all 30 layers, though for I on Ni(100) the lowest structure was a rebuilt one, and not the measured overlayer. It overbound H, O, Cl and I on metals by a mean 12% of the bond to the free atom (0.41 eV in 14 cases, against a mark of 8%), and by 28% in the four with a halogen. On those 14, rev-vdW-DF2 erred by 12% and RPBE by 5%. They take the lowest calculated coverage, which can be below the measured one. In r²SCAN+rVV10, eight changes of a work function, ionisation energy or electron affinity were off by a mean 38% (0.51 eV, against a mark of 25%), and 11 of 12 measured signs were right. The largest error was 87% (2.6 eV), for O on diamond, where the search found a rebuilt layer that the real surface needn't have. No binding energy was checked on a semiconductor. Against nine measured enthalpies of reactions among main-group gases, the bare electronic energies were off by a mean 2% (0.16 eV) in r²SCAN+rVV10, 8% in RPBE, 5% in rev-vdW-DF2 and 2% in HSE06. Against four of tungsten's fluorides, which also lack spin–orbit coupling, r²SCAN+rVV10 overbound by a mean 7% (0.9 eV). Removal energies haven't been checked against measurements, and aren't etch rates. They can jump by several eV between coverages, with how well the hole heals. Of about 1,600 whose remaining atoms another calculation also reached, a fifth were over 10% lower with the rest in its lowest known form. RPBE's removal energies can be far below the others'. In one test each on Si, TiN and HfO₂, relaxing the slabs in RPBE at its own volume raised them by 1, 5 and 19% (up to 0.65 eV), which closed under a fifth of that difference. A second search, twice as hard and from another seed, ended over 0.05 eV a cell above or below the first in 3 of 78 plain overlayers, and in 33 of 76 rebuilt layers. Those 33 differed by a median 3% of the mean reaction energy (0.04 eV), and four by over 10%. On the same structures and one k-point, VASP differed from our DFT code by a mean 0.7% in both 173 reaction energies (0.01 eV) and 100 removal energies (0.03 eV). Lower structures can still have been missed. A rebuilt layer's shift of levels depends on the structure that its search ended in, which all the methods share. In 76 such layers a second search moved it by a mean 22% (0.24 eV) in r²SCAN+rVV10, and by up to 2 eV, with a change of sign. It moved 78 plain overlayers' shifts by a mean 4%, and seven of those by 0.05 to 0.5 eV.", "lowest_structure_in_r²SCAN+rVV10": "Back bonds broken in the cell: 19. Added atoms that lie beneath a neighbour: 8. Atoms other than H, N, O, S and halogens that lie over 1.2 Å from the starting places that they best match: 2 Ge (up to 3.5 Å) and 4 Si (up to 3.3 Å; 3 lifted by over 1.5 Å, and at most 2.8). New bonds among the surface's own atoms: 2 Ge–Si and 2 Ge–Ge.", "reaction_energies_eV (negative is downhill)": [{"reaction": "1/2 O₂(g) → O(surface)", "mean_from_the_starting_surface": {"r²SCAN+rVV10": -3.97, "RPBE": -3.37, "rev-vdW-DF2": -3.79, "HSE06": -3.78}, "methods_on_its_sign": "they agree", "mean_from_8_to_16_in_the_cell": {"r²SCAN+rVV10": -3.99, "RPBE": -3.37, "rev-vdW-DF2": -3.79, "HSE06": -3.8}}, {"reaction": "O(g) → O(surface)", "mean_from_the_starting_surface": {"r²SCAN+rVV10": -6.8, "RPBE": -6.26, "rev-vdW-DF2": -6.87, "HSE06": -6.49}, "methods_on_its_sign": "they agree"}, {"reaction": "H₂O(g) → O(surface) + H₂(g)", "mean_from_the_starting_surface": {"r²SCAN+rVV10": -1.48, "RPBE": -1.0, "rev-vdW-DF2": -1.37, "HSE06": -1.16}, "methods_on_its_sign": "they agree"}], "taking_off_an_atom": {"about": "The energy to take one atom of the surface into the gas, alone or with ligands from within 5 Å. PET-MAD-S ranked up to 12 unlike atoms that have enough within that reach, mostly with only their own and the nearest others, and DFT relaxed what the easiest of those left behind. That had no further search, so each value is an upper bound on its reaction's energy in this cell. A lone atom was taken from a modified site. Bonds and moves are net changes, since a like atom can drop into the hole. Only these products were tried.", "from_this_surface": [{"leaves_as": "SiH(g)", "its_unpaired_electrons_in_r²SCAN+rVV10": 1, "energy_eV": {"r²SCAN+rVV10": 6.13, "RPBE": 5.05, "rev-vdW-DF2": 5.72, "HSE06": 5.78}, "methods_on_the_sign": "they agree", "bonds_cut": {"Ge–Si": 2, "Si–O": 1}, "net_bonds_gained_by_the_rest": {"Ge–O": 1}, "its_ligands": "It had 1 of its 1 ligand already.", "atoms_tried": 7, "largest_move_of_the_rest_Å": 1.19}, {"leaves_as": "GeH(g)", "its_unpaired_electrons_in_r²SCAN+rVV10": 1, "energy_eV": {"r²SCAN+rVV10": 3.24, "RPBE": 2.33, "rev-vdW-DF2": 2.93, "HSE06": 2.92}, "methods_on_the_sign": "they agree", "bonds_cut": {"Ge–Si": 1, "Ge–Ge": 1, "Ge–O": 1}, "net_bonds_gained_by_the_rest": {"Si–O": 1}, "its_ligands": "It had 1 of its 1 ligand already.", "atoms_tried": 4, "largest_move_of_the_rest_Å": 1.51}, {"leaves_as": "SiO(g)", "its_unpaired_electrons_in_r²SCAN+rVV10": 0, "energy_eV": {"r²SCAN+rVV10": 4.83, "RPBE": 3.29, "rev-vdW-DF2": 3.95, "HSE06": 4.5}, "methods_on_the_sign": "they agree", "bonds_cut": {"Ge–Si": 2, "Si–H": 1, "Si–O": 1}, "net_bonds_gained_by_the_rest": {"Ge–Ge": 1, "Si–H": 1}, "its_ligands": "It had 1 of its 1 ligand already.", "atoms_tried": 7, "largest_move_of_the_rest_Å": 2.79}, {"leaves_as": "GeO(g)", "its_unpaired_electrons_in_r²SCAN+rVV10": 0, "energy_eV": {"r²SCAN+rVV10": 3.79, "RPBE": 2.43, "rev-vdW-DF2": 3.02, "HSE06": 3.47}, "methods_on_the_sign": "they agree", "bonds_cut": {"Ge–Ge": 2, "Ge–H": 1, "Si–O": 1}, "net_bonds_gained_by_the_rest": {"Ge–H": 1, "Si–O": 1}, "its_ligands": "It had 1 of its 1 ligand already.", "atoms_tried": 4, "largest_move_of_the_rest_Å": 2.54}], "from_the_starting_surface": [{"leaves_as": "SiH(g)", "its_unpaired_electrons_in_r²SCAN+rVV10": 1, "energy_eV": {"r²SCAN+rVV10": 6.18, "RPBE": 5.19, "rev-vdW-DF2": 5.57, "HSE06": 5.98}, "methods_on_the_sign": "they agree", "bonds_cut": {"Ge–Si": 2, "Si–Si": 1, "Si–H": 1, "Ge–H": 1}, "net_bonds_gained_by_the_rest": {"Si–H": 1}, "its_ligands": "It had 1 of its 1 ligand, but by the net change it left 1 of those behind, and took 1 from other atoms.", "atoms_tried": 10, "largest_move_of_the_rest_Å": 1.93}, {"leaves_as": "GeH(g)", "its_unpaired_electrons_in_r²SCAN+rVV10": 1, "energy_eV": {"r²SCAN+rVV10": 5.93, "RPBE": 4.78, "rev-vdW-DF2": 5.34, "HSE06": 5.79}, "methods_on_the_sign": "they agree", "bonds_cut": {"Ge–Ge": 2, "Ge–Si": 1}, "its_ligands": "It had 1 of its 1 ligand already.", "atoms_tried": 10, "largest_move_of_the_rest_Å": 1.14, "with_the_rest_in_its_lowest_known_form": {"about": "Another calculation reached a lower structure of the remaining atoms, from another starting surface on the same held atoms. Getting there from this one may take several hops, which weren't calculated.", "energy_eV": {"r²SCAN+rVV10": 5.74, "RPBE": 4.57, "rev-vdW-DF2": 5.11, "HSE06": 5.59}}}]}, "the_modified_layer": {"about": "All in r²SCAN+rVV10, as means over each group. For the surface's own atoms, two numbers are the values before and after the modification. Bonds are judged by distance. A back bond joins two of the starting surface's atoms, other than H and terminal groups, and counts as broken once it's 25% longer or another atom has gone into it. ICOHP (more negative for a stronger covalent bond, and not a bond energy) and the bond order ICOBI come from our DFT code's own, still provisional projection, and compare only between bonds of the same elements. Bader's charges are left out where their basins are in doubt. Löwdin's depend on the projection, and show only trends.", "added_atoms": [{"atoms": "7 O, bonded to 2 Si, with at least one of those over 0.6 Å above it", "height_over_those_Å": -0.07, "Bader_charge_e": -1.69, "Löwdin_charge_e": -0.81, "O–Si": {"length_Å": 1.632, "ICOHP_eV": -8.53, "ICOBI": 0.76}}, {"atoms": "5 O, bonded to 2 Si", "height_over_those_Å": 0.44, "Bader_charge_e": -1.68, "Löwdin_charge_e": -0.81, "O–Si": {"length_Å": 1.638, "ICOHP_eV": -8.55, "ICOBI": 0.76}}, {"atoms": "2 O, bonded to 1 Ge and 1 Si", "height_over_those_Å": 0.39, "Bader_charge_e": -1.51, "Löwdin_charge_e": -0.79, "O–Si": {"length_Å": 1.605, "ICOHP_eV": -9.4, "ICOBI": 0.84}, "O–Ge": {"length_Å": 1.798, "ICOHP_eV": -6.84, "ICOBI": 0.74}}, {"atoms": "1 O, bonded to 1 H and 1 Si", "height_over_those_Å": 0.37, "Bader_charge_e": -1.43, "Löwdin_charge_e": -0.76, "O–Si": {"length_Å": 1.619, "ICOHP_eV": -9.18, "ICOBI": 0.81}, "O–H": {"length_Å": 0.959, "ICOHP_eV": -9.11, "ICOBI": 0.8}}, {"atoms": "1 O, bonded to 1 Ge and 1 Si, with at least one of those over 0.6 Å above it", "height_over_those_Å": 0.38, "Bader_charge_e": -1.53, "Löwdin_charge_e": -0.8, "O–Si": {"length_Å": 1.604, "ICOHP_eV": -9.4, "ICOBI": 0.79}, "O–Ge": {"length_Å": 1.806, "ICOHP_eV": -6.57, "ICOBI": 0.69}}], "lowest_and_highest_added_atom_over_the_starting_top_Å": [-4.34, 0.83], "mean_distance_to_the_nearest_like_added_atom_Å": {"O": 2.62}, "the_surface's_atoms": [{"atoms": "3 Ge, bonded to 1 O of the added atoms", "rise_Å": 0.09, "Bader_charge_e": [0.11, 0.74], "change_of_Löwdin_charge_e": 0.46, "back_bonds_an_atom": {"before": 3.0, "kept": 1.0, "broken": 2.0, "new": {"Si": 0.7, "Ge": 0.7}}, "kept_back_bonds": {"to": "Ge, Si", "length_Å": [2.429, 2.446], "ICOHP_eV": [-5.25, -5.29], "ICOBI": [0.914, 0.85]}}, {"atoms": "3 Si, bonded to 1 O of the added atoms", "rise_Å": -0.06, "Bader_charge_e": [0.47, 1.41], "change_of_Löwdin_charge_e": 0.55, "back_bonds_an_atom": {"before": 3.7, "kept": 2.3, "broken": 1.3, "new": {"Ge": 0.3}}, "kept_back_bonds": {"to": "Ge", "length_Å": [2.408, 2.371], "ICOHP_eV": [-5.36, -5.6], "ICOBI": [0.911, 0.882]}}, {"atoms": "4 Si, bonded to 2 O of the added atoms", "rise_Å": 0.21, "Bader_charge_e": [0.34, 2.03], "change_of_Löwdin_charge_e": 1.03, "back_bonds_an_atom": {"before": 3.8, "kept": 1.8, "broken": 2.0}, "kept_back_bonds": {"to": "Ge, Si", "length_Å": [2.388, 2.392], "ICOHP_eV": [-5.44, -5.55], "ICOBI": [0.912, 0.841]}}, {"atoms": "1 lifted Si, bonded to 2 O of the added atoms", "rise_Å": 2.81, "Bader_charge_e": [0.09, 2.6], "change_of_Löwdin_charge_e": 1.18, "back_bonds_an_atom": {"before": 4.0, "kept": 1.0, "broken": 3.0}, "kept_back_bonds": {"to": "Ge", "length_Å": [2.4, 2.368], "ICOHP_eV": [-5.32, -5.8], "ICOBI": [0.923, 0.845]}}, {"atoms": "1 lifted Si, bonded to 3 O of the added atoms", "rise_Å": 2.52, "Bader_charge_e": [0.85, 3.23], "change_of_Löwdin_charge_e": 1.39, "back_bonds_an_atom": {"before": 3.0, "kept": 0.0, "broken": 3.0}}, {"atoms": "2 Si, bonded to 4 O of the added atoms", "rise_Å": 1.02, "Bader_charge_e": [0.42, 3.35], "change_of_Löwdin_charge_e": 1.72, "back_bonds_an_atom": {"before": 3.5, "kept": 0.0, "broken": 3.5}}, {"atoms": "1 lifted Si, bonded to 4 O of the added atoms", "rise_Å": 2.02, "Bader_charge_e": [0.09, 3.35], "change_of_Löwdin_charge_e": 1.78, "back_bonds_an_atom": {"before": 4.0, "kept": 0.0, "broken": 4.0}}], "broken_back_bonds_in_the_cell": 19}, "levels_eV": {"about": "The edges are the highest filled and lowest empty levels on the mesh, from the vacuum over the top face. The whole slab's are often states of its untreated back, so the upper half's take only levels with a third or more of their weight above about the starting slab's middle, and can jump by 1 eV or more as a level crosses that share. They are a thin slab's, which may be surface states, and aren't the bulk's ionisation energy or electron affinity.", "edges": {"r²SCAN+rVV10": {"before": {"whole_slab": [-5.04, -3.58], "upper_half": [-5.04, -3.58]}, "after": {"whole_slab": [-5.42, -3.74], "upper_half": [-5.42, -3.74]}}, "HSE06": {"before": {"whole_slab": [-5.24, -3.4], "upper_half": [-5.24, -3.4]}, "after": {"whole_slab": [-5.67, -3.58], "upper_half": [-5.67, -3.58]}}}, "rise_of_the_vacuum_level_over_the_held_atoms'_potential": {"r²SCAN+rVV10": 0.42, "RPBE": 0.37, "rev-vdW-DF2": 0.4, "HSE06": 0.48}}, "other_structures": {"others_that_r²SCAN+rVV10_relaxed_to_within_0.01_to_0.2_eV_a_cell": 3, "some_with_other_sites_or_bonds (which needn't be the next lowest)": [{"r²SCAN+rVV10_energy_above_this_one_eV_a_cell": 1.63, "added_atoms": "6 O bonded to 2 Si, with at least one of those over 0.6 Å above it; 4 O bonded to 1 H and 1 Si; 4 O bonded to 2 Si; 2 O bonded to 1 Ge and 1 Si. Broken bonds of the surface's own: 16. New ones: 4."}]}, "structure": {"about": "Relaxed in r²SCAN+rVV10, in Cartesian Å, and without its 32 deepest atoms.", "cell": [[11.067, 0.0, 0.0], [0.0, 11.067, 0.0], [0.0, 0.0, 30.0]], "added": ["O 10.34 0.31 13.43", "O 6.17 5.61 13.34", "O 7.70 7.88 13.31", "O 5.11 7.95 12.73", "O 0.72 9.39 12.45", "O 9.80 6.83 12.11", "O 1.40 0.92 12.06", "O 4.68 10.31 11.58", "O 3.73 1.75 11.17", "O 8.73 9.02 11.10", "O 7.33 6.77 11.05", "O 10.46 10.95 10.78", "O 1.46 2.65 10.02", "O 2.29 0.12 9.74", "O 4.20 9.59 8.85", "O 10.76 1.74 8.27"], "others": ["H 5.97 7.42 15.06", "H 3.98 9.88 13.97", "H 9.86 10.70 13.92", "Si 6.24 7.19 13.63", "H 1.83 7.17 13.16", "H 5.03 3.38 12.99", "H 5.51 1.21 12.89", "Si 4.11 9.22 12.65", "H 8.61 2.50 12.57", "H 0.42 4.96 12.35", "Si 0.20 10.88 12.20", "Ge 5.87 4.32 12.12", "Ge 2.04 8.23 12.06", "Si 8.41 7.63 11.87", "Si 5.06 0.83 11.53", "Ge 7.93 3.11 11.34", "Si 10.77 5.77 11.33", "Si 2.21 1.39 10.74", "Ge 1.29 7.02 10.05", "Ge 6.77 1.45 9.98", "Si 9.58 9.84 9.97", "Ge 9.53 4.33 9.94", "Ge 4.82 4.84 9.91", "Ge 6.46 6.66 9.47", "Si 0.31 3.10 8.92", "Ge 2.82 5.66 8.69", "Ge 11.00 8.43 8.60", "Ge 8.14 11.05 8.56", "Ge 5.56 2.93 8.50", "Si 3.05 10.69 8.38", "Si 5.33 8.50 8.31", "Si 8.27 5.56 8.31", "Si 1.46 4.25 7.21", "Si 9.65 1.20 7.18", "Ge 4.11 1.43 7.16", "Si 1.38 9.65 7.12", "Ge 9.71 6.97 7.08", "Ge 4.12 6.92 7.06", "Si 6.99 4.11 7.03", "Ge 6.87 9.69 7.02", "Ge 8.38 2.70 5.78", "Si 0.06 5.55 5.75", "Si 2.72 2.80 5.75", "Ge 0.02 11.05 5.74", "Si 5.50 0.07 5.71", "Ge 5.56 5.49 5.70", "Ge 2.70 8.29 5.70", "Si 8.29 8.29 5.68"]}, "run_times": ["r²SCAN+rVV10 relaxation of the starting surface in our DFT code, with other functionals' single points (80 atoms): 508 s on 16 vCPUs (AMD EPYC).", "r²SCAN+rVV10 relaxations of a gas in our DFT code, with other functionals' single points, 8 runs (1 to 3 atoms): 29 to 800 s each on 8 vCPUs (AMD EPYC).", "relaxations with the treatment undone, on the learned potential PET-MAD-S (1.6): 32 s on 16 vCPUs (Intel Xeon 6975P-C).", "r²SCAN+rVV10 relaxations of the surfaces that products leave behind, in our DFT code, with other functionals' single points, 2 runs (78 atoms): 1,415 to 5,459 s each on 16 vCPUs (AMD EPYC).", "HSE06 single points in our DFT code, from r²SCAN+rVV10's states (80 atoms): 94 s on one H200.", "HSE06 single points in our DFT code, from r²SCAN+rVV10's states, 2 runs (78 to 96 atoms): 52 to 167 s each on one H100.", "basin hopping on the learned potentials PET-MAD-XS and PET-MAD-S (1.6), 5 runs (96 atoms): 2,772 to 7,025 s each on 16 vCPUs (AMD EPYC, Intel Xeon).", "random changes to structures, with no calculation: 6 s on 4 vCPUs (AMD EPYC).", "relaxations with a learned potential, and not DFT, 3 runs (96 atoms): 1 to 32 s each on one shared H100.", "r²SCAN+rVV10 relaxations of a coverage's candidates in our DFT code, with other functionals' single points, 2 runs (96 atoms): 1,400 to 7,101 s each on 16 vCPUs (Intel Xeon, Intel Xeon 6975P-C).", "r²SCAN+rVV10 relaxations of the surfaces that products leave behind, in our DFT code, with other functionals' single points (94 atoms): 4,886 s on 32 vCPUs (AMD EPYC 9755).", "a look for atoms to remove, on the learned potential PET-MAD-S (1.6): 143 s on 32 vCPUs (AMD EPYC 9755)."]}